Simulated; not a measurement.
{"formula": "YTiSi", "space_group": "P4/nmm", "property": "electron–phonon coupling and superconductivity", "method": {"name": "An attempt at harmonic phonons and their coupling to the electrons by linear response in r²SCAN, without spin–orbit coupling, and then at the isotropic Eliashberg equations, with an assumed μ* of 0.13, the conventional value (arXiv:cond-mat/9604124), which we take at the phonons' root mean square energy", "program": "dft", "known_error": "In our tests on 39 superconductors it gave 0.3 to 5.5 times the measured transition temperature, and typically 1.3 times, on 20 its λ was typically 1.5 times the value inferred from experiment, and a few metals that hardly superconduct, or don't, got transitions of up to 12 K."}, "notes": ["Spin fluctuations are left out, and if they are strong here they would lower the transition, or remove it.", "The remaining notes are on the crystal's structure and ground state.", "r²SCAN can give a metal moments that are too large, or that the real one lacks, and can choose the wrong order."], "caution": "Some of these results are doubtful; see the notes after them.", "values": {"electron_phonon_coupling_lambda": null, "superconducting_temperature_K": null}, "structure": {"origin_choice": 2, "cell": {"a": 4.021, "c": 7.678}, "sites": [["Y", "2c", 0.25, 0.25, 0.3485], ["Ti", "2a", 0.75, 0.25, 0], ["Si", "2c", 0.25, 0.25, 0.7644]], "relaxed_in": "r²SCAN", "starting_structure": "a calculated one from the Materials Project"}, "ground_state": {"method": "r²SCAN", "program": "dft", "energy_above_hull_meV_per_atom": 0, "magnetic_order": "ferromagnetic"}, "notes_on_the_results": {"notes": ["No value is given. The ground state has moments, which a run in PBEsol didn't keep, and this calculation is of the crystal without them.", "The run for the linear response has 2.6 times as many states at the Fermi level as the ground state's, so its coupling could be that of another state. Relaxed again, its volume is 0.4% smaller and its cell's proportions change by 2%. The run's numbers follow all the same. They may be far off.", "The DFT code relaxed the crystal again in r²SCAN, where its volume is 0.4% smaller and its cell's proportions change by 2%. Linear response gave its harmonic phonons and their coupling to the electrons, on a mesh that stands for a supercell 11 Å wide. The electrons' smearing of 0.4 eV, with which the phonons were calculated, can hide a weak charge-density wave. For the sums over the Fermi surface, the phonons and their coupling were interpolated onto a much denser mesh.", "Coupling: λ = 0.38, with 1.03 states per eV per atom at r²SCAN's Fermi level. The density of states is averaged over much less than 0.1 eV, and a mean over that range differs from it. The phonons that couple have a logarithmic mean of 21.1 meV and a root mean square of 24.9 meV, so λ⟨ω²⟩ = 234 meV². That product goes inversely as the mass of the atoms that move, so it weighs light atoms most, and compares the strength of scattering only between crystals of like masses. The highest phonon is 39.3 meV.", "Phonons under 22.0 meV give half of λ. By wavevector, the 41% of the zone that couples most strongly gives half. The three lowest of the 18 branches give 22%. By the atoms that move, Y gives 0.13, Ti gives 0.14 and Si gives 0.11.", "Transition: the isotropic Eliashberg equations give 0.24 K with an assumed repulsion of μ* = 0.13 at the phonons' root mean square energy, 0.66 K with 0.10 and none down to 0.1 K with 0.16. McMillan's formula gives 0.28 K, and Allen and Dynes's 0.29 K.", "The anisotropic equations, which let the gap vary over the Fermi surface as it can in a clean crystal, and follow the density of states away from the Fermi level, give 0.32 K. At a quarter of that temperature, the middle 90% of the states at the Fermi level have gaps of 0.036 to 0.061 meV, a spread of 57% of their mean. With a transition under 1 K, that spread is unsure, and isn't among the values.", "The coupling makes the electrons 1 + λ = 1.38 times as heavy, and with that their heat capacity over the temperature is γ = 10.06 mJ/(mol K²) per formula unit. The bands alone give a plasma energy of E = 2.6 eV and a Fermi speed of v = 0.23 × 10⁶ m/s, in the mean over directions. Without defects, the London penetration depth is then ħc√(1 + λ)/E = 90 nm. Mitrović's fit gives a superconducting gap of Δ = 0.0369 meV for the isotropic transition, and so a coherence length of ħv/(πΔ(1 + λ)) = 928 nm.", "With an eighth of the points on the mesh for the Fermi surface, λ comes out within 1%, and the transition within 0.1 K. The density of states on the mesh for the Fermi surface is 4% below the converged one, so λ is probably about as much too low. The figure that is given for the states at the Fermi level is the converged one, and not the mesh's. The phonons' own mesh wasn't refined. At q = (0, 0, 0.5), q = (0.5, 0, 0.5) and q = (0.5, 0.5, 0.5) in the reciprocal axes of the cell that is given, where a distortion would double the primitive cell, the phonons are merely interpolated, so an instability there could be missed."]}, "run_times": {"this_property": ["r²SCAN single point, 2 runs (6 atoms): 6 s (64 k-points) and 11 s (720 k-points) on 4 vCPUs (AMD EPYC).", "r²SCAN relaxation (6 atoms, 294 k-points, 5 steps): 11 s on 4 vCPUs (AMD EPYC).", "r²SCAN DFPT electron–phonon coupling with its ground state, Boltzmann resistivity and Eliashberg equations (6 atoms, 216 k-points, 8-point q-mesh, 4,096-point fine k- and q-mesh): 9.9 min on 16 vCPUs (AMD EPYC).", "Together these used 2.7 vCPU-hours."]}}